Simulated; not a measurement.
{"formula": "BiOI", "space_group": "P4/nmm", "property": "a U for most anions' p and metals' d shells, and the gap", "method": {"name": "ACBN0, starting from the crystal as relaxed in r²SCAN+rVV10", "program": "Octopus 16.4; Quantum ESPRESSO 7.5", "run_in": "PBEsol+U by ACBN0", "as_run": ["Octopus calculated a U, less its J, for each shell below, from its own orbitals and occupations by ACBN0, self-consistently in PBEsol, without spin or spin–orbit coupling and with no atom moved."], "by_quantity": ["band gap: PBEsol with ACBN0's U's"], "in_general": "ACBN0 gives most anions' p shells and most metals' filled or filling d shells a U, from their Hartree–Fock energy, self-consistently in PBEsol without spin–orbit coupling. Its orbitals aren't orthogonalised, which can change gaps by 1 eV. A magnet starts from its ground state's order, and its orbitals' states aren't searched. On 67 crystals, four magnetic, our tests missed measured gaps by 0.5 eV on average, and by up to 2.4. Octopus calculates the U's and the bands, and Quantum ESPRESSO checks the gap with the same U's. Our own scripts read the gaps from them."}, "notes": ["Octopus calculated a U, less its J, for each shell below, from its own orbitals and occupations by ACBN0, self-consistently in PBEsol, without spin or spin–orbit coupling and with no atom moved.", "The band edges were sought on the k-mesh, and at the ground state's own edges and nearest valleys."], "structure": {"origin_choice": 2, "cell": {"a": 3.99, "c": 9.239}, "sites": [["Bi", "2c", 0.25, 0.25, 0.1319], ["O", "2a", 0.75, 0.25, 0], ["I", "2c", 0.25, 0.25, 0.6689]], "relaxed_in": "r²SCAN+rVV10", "starting_structure": "a measured one from the Crystallography Open Database"}, "values": {"band_gap_by_ACBN0_in_eV": 2.04, "mean_U_of_the_most_electronegative_anion's_p_shell_by_ACBN0_in_eV": 4.2}, "notes_on_the_results": {"notes": ["Hubbard U: Bi 5d 15.55, I 5p 2.35 and O 2p 4.23 eV. No other shell gets one. A state counts towards a U by its share on that shell, so the U is smaller, often by half, where the shell's band mixes with another.", "Band gap: those U's give 2.04 eV (Quantum ESPRESSO, which checks it, gives 2.05 eV). It is indirect, and the least direct one is 2.35 eV. In plain PBEsol, on the same structure, the gap is 1.45 eV."]}, "run_times": {"this_calculation": ["Octopus, PBEsol ACBN0 self-consistent DFT+U ground state with a second run without U (6 atoms, 32 k-points, 24×24×54 real-space grid): 3.8 min on 16 vCPUs (Intel Xeon)."]}}